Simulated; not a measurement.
{"formula": "Y3SiSe2", "space_group": "Immm", "property": "orbital make-up of the electronic states", "method": {"name": "r²SCAN, with Löwdin's projections of the states", "program": "our DFT code", "known_error": "In our tests on 61 crystals, our DFT code and VASP agreed within 0.05 eV on a centre and 1 point on a share nine times in ten, but another choice of orbitals often changes a share by 10 to 60% of itself, and typically moves a centre by 0.1 eV, or by 0.3 for an early metal's d and 0.7 for a metal's p."}, "notes": ["Our DFT code projects the states on free atoms' orbitals, made orthogonal by Löwdin's method, and our own script averages over energy, so counts and shares are approximate.", "A shell's centre is the mean energy of the middle 80% of its filled states, over all its element's atoms, and its marks are the means around their 10% and 90% points. Its count includes its share of the bonds, so a formally empty shell has one too.", "Energies are from the Fermi level, and states are counted down to −17 eV. A shell may have gaps between its marks, so its centre is a mean and needn't be a level. Weight in a distant band can pull a mark far out, and the centre too.", "Densities of states are of both spins, and are converged to about 5%, except beside narrow peaks and in dips. Those at the Fermi level are averaged over about 0.1 eV, so beside a steep edge they take in its tail.", "The rest of the states lies in shells that aren't named, such as most elements' outer s, or in no orbital, as between the atoms. Most metals' empty p shells aren't projected on, so their neighbours' counts and shares take in part of that weight.", "The d shell of Y is wide enough to take in part of the neighbours' states, so its weight in the filled states and at the Fermi level can be too high.", "These states are calculated without spin–orbit coupling, which would split Se 4p."], "values": {"filled_shells": {"Y 4d": {"electrons_per_atom": 2.0, "centre_eV": null, "lower_mark_eV": null, "upper_mark_eV": -0.7}, "Si 3p": {"electrons_per_atom": 3.3, "centre_eV": -2.02, "lower_mark_eV": -3.4, "upper_mark_eV": -1.3}, "Se 4p": {"electrons_per_atom": 4.7, "centre_eV": -4.74, "lower_mark_eV": -5.7, "upper_mark_eV": -3.7}}, "states_at_the_fermi_level_per_eV_per_atom": 0.28, "mean_states_per_eV_per_atom_in_ranges_from_the_fermi_level": {"−1.5 to 0 eV": 0.2, "−0.3 to 0 eV": 0.24, "0 to 0.3 eV": 0.32, "0 to 1.5 eV": 0.46}, "shares_at_the_fermi_level_percent": {"Y 4d": 81, "Si 3p": 7, "Se 4p": 7, "the rest": 5}, "states_at_the_fermi_level_per_eV_per_atom_of_its_element": {"Y 4d": 0.45, "Si 3p": 0.11, "Se 4p": 0.057}}, "structure": {"cell": {"a": 4.107, "b": 5.777, "c": 12.388}, "sites": [["Y", "2a", 0, 0, 0], ["Y", "4i", 0, 0, 0.3432], ["Si", "2d", 0.5, 0, 0.5], ["Se", "4j", 0.5, 0, 0.1693]], "relaxed_in": "r²SCAN", "starting_structure": "a calculated one from the Open Quantum Materials Database"}, "ground_state": {"method": "r²SCAN", "program": "our DFT code", "energy_above_hull_meV_per_atom": 0, "magnetic_order": "none"}, "notes_on_the_results": {"notes": ["Part of Y 4d lies far down, among the s bands, which pull its lower mark down to −9.0 eV, and can pull its centre too, which comes out at −3.39 eV, so neither is given as a value.", "Within 1.5 eV of the Fermi level the density of states, per eV and atom and averaged over about 0.1 eV, is highest (0.73) at the upper end of that range. Within 1.5 eV of the Fermi level it is lowest (0.11) at −0.90 eV."]}, "run_times": {"this_property": ["Our DFT code, r²SCAN single point with density of states (6 atoms, 9×9×9 k-mesh, 17×17×17 k-mesh for the density of states): 23 s on 16 vCPUs (AMD EPYC)."]}}